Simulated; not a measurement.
{"formula": "RbLi2NbS4", "space_group": "I-42m", "property": "Bader charges", "method": {"name": "r²SCAN+rVV10, with Bader's analysis of the density", "program": "our DFT code", "known_error": "In our tests on over 100 crystals, our DFT code's and VASP's mean charges of an element differed by 0.01 e in the median, and by about 0.3 e at most, in perchlorates, where our DFT code's match a calculation with all the electrons."}, "notes": ["A Bader charge is not an oxidation state: in a salt it's usually smaller, and in an alloy it also counts how the atoms share the space.", "Our own script averages the atoms' charges, and gives any maximum of the density on a bond between two like atoms of a non-metal or metalloid to those atoms.", "The remaining notes are on the crystal's structure and ground state.", "The gap in r²SCAN+rVV10 is typically 20 to 30% too narrow, by our tests."], "values": {"mean_charges_e": {"Rb": 0.81, "Li": 0.9, "Nb": 1.98, "S": -1.15}, "mean_basin_volumes_Å3": {"Rb": 25.6, "Li": 4.3, "Nb": 14.1, "S": 36.5}}, "structure": {"cell": {"a": 6.74, "c": 8.549}, "sites": [["Rb", "2a", 0, 0, 0], ["Li", "4d", 0, 0.5, 0.25], ["Nb", "2b", 0, 0, 0.5], ["S", "8i", 0.1935, 0.1935, 0.3426]], "relaxed_in": "r²SCAN+rVV10", "starting_structure": "a calculated one from the Alexandria database"}, "ground_state": {"method": "r²SCAN+rVV10", "program": "our DFT code", "energy_above_hull_meV_per_atom": 48, "magnetic_order": "none"}, "run_times": {"this_property": ["Our DFT code, r²SCAN+rVV10 single point with Bader charges (8 atoms, 192 k-points): 31 s on 4 vCPUs (Intel Xeon)."]}}